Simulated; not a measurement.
{"material": "amorphous SiO₂/largely crystalline HfO₂ with an oxide layer of 50% V and 50% Zr", "family": "dipole layers between amorphous silica and largely crystalline hafnia", "design": {"dopant": "V", "codopant": "Zr", "share": 50}, "added_cations_1e14_per_cm2": {"V": 3.63, "Zr": 3.63}, "method": "Learned potentials made this structure. NEP89 quenched the two films, and PET-MAD relaxed them, and then, with every mass set to 25 u, melted the middle of the stack at 5000 K, held it at 3200 K for 4.5 ps, cooled it to 1400 K in 9 ps and then to 100 K, and relaxed it. r²SCAN at 500 eV (PAW, Γ point, dipole correction) then relaxed it for up to 12 steps, towards 0.12 eV/Å. Atoms tagged 0 stayed where the potentials put them, and those tagged 2 moved as one body. The undoped stacks' and crystalline oxides' values were calculated beforehand in the DFT code, with the same PAW files. A threshold shift is the vacuum step of a blank, which is the same stack with a layer of HfO₂, less this stack's.", "check_against_measurements": "This method missed its check: for six elements, differences between mean shifts were 0.32 V off, where 0.25 was allowed and predicting no change gives 0.44. That supports a large change's direction, and not its size. The other quantities are unchecked. No measured shift was compared for V. No measured shift was compared for Zr.", "limits": "There is no silicon channel, gate metal or fixed charge, and the layer was put at the interface by hand. The potentials have no explicit long-range electrostatics. PET-MAD's energies favour large dipoles more than r²SCAN's do, so it probably exaggerates differences between layers. The slab's free faces can set its gap. The melt's height is fixed by an assumed volume for each oxide, which the added thickness mostly repeats.", "note": "This is one small glass. Its step scatters from glass to glass by 0.6 to 1.2 V, depending on the layer, so only the mean of many is a prediction. A state's shares are as the DFT code divides it among the atoms, and another division would give other shares.", "zero_of_the_shifts": "The blank only adds HfO₂ to HfO₂, which should shift nothing, yet its vacuum step lies 0.26 ± 0.05 V from that of the stack with no layer, for an unknown cause. So the zero of these shifts is unsure by about that much, and those from the blank were mostly more negative than the measured ones. This layer's mean shift is negative from the blank and positive from the stack with no layer, so the calculation doesn't show which way it moves a threshold.", "threshold_shift_of_all_cells_V": {"mean": -0.211, "standard_error": 0.069, "cells": 127, "mean_from_the_stack_with_no_layer": 0.052}, "r2SCAN": {"vacuum_step_hafnia_less_silica_eV": -0.309, "slab_gap_eV": 1.663, "highest_filled_state_shares": {"O": 0.95, "Si": 0.0, "Hf": 0.04, "V": 0.01, "Zr": 0.01}, "lowest_empty_state_shares": {"O": 0.27, "Si": 0.02, "Hf": 0.0, "V": 0.69, "Zr": 0.01}, "threshold_shift_V": -0.487, "largest_force_left_eV_per_angstrom": 0.119, "dopants": {"V": {"effective_coordination_number": 3.69, "oxygen_bond_angstrom": 1.7, "share_of_its_oxygens_on_Si": 0.29, "share_of_its_oxygens_on_Hf": 0.21}, "Zr": {"effective_coordination_number": 4.69, "oxygen_bond_angstrom": 2.052, "share_of_its_oxygens_on_Si": 0.32, "share_of_its_oxygens_on_Hf": 0.53}}, "Si_O_Si_bridges": 43, "oxygens_on_one_Si": 10, "O_O_bonds": 0}, "structure_from_the_learned_potentials": {"cell_angstrom": [10.5, 10.5, 30.0], "elements": "O Si O O Si O O O Si O O O Si Si O O Si O O Si Si Si O O O O O O O Si Si O O Si O Si Si O Si O O O O O O O Si O O Si O Si O Si O Si O O O Si O O O Si O O Si Si O O O O O O Hf O O Hf O Hf O Hf O O Hf O O O O O O Hf O O Hf Hf O O Hf O Hf O O O O O O Hf Hf Hf O Hf O Hf Hf O Hf O O O O Hf O O O Hf Hf O O Hf O O O Hf O O Hf O O O Hf O O O O V O O V O O O O O O O Zr Zr O O O O Zr V O O Zr V O O", "tags": "11101001111001111000000001101101110011010000100011111010011010010000101122212222121121212211212111112211211111222112112211221221122212111222122111111111111111111111111111", "positions_angstrom": [[8.802, 9.17, 10.928], [7.771, 9.143, 12.215], [5.756, 5.89, 9.425], [5.727, 4.44, 7.54], [3.204, 6.475, 15.655], [9.86, 3.636, 6.141], [4.069, 10.345, 7.879], [7.413, 7.243, 10.158], [0.78, 1.688, 12.114], [6.809, 3.764, 9.804], [0.38, 9.538, 15.428], [3.89, 1.062, 5.537], [5.192, 7.603, 6.325], [6.2, 1.126, 11.199], [0.852, 4.775, 10.19], [3.16, 5.882, 9.395], [1.564, 6.08, 9.517], [2.062, 2.992, 5.889], [9.553, 6.292, 6.299], [6.739, 4.906, 8.698], [4.602, 10.347, 6.334], [10.162, 10.208, 6.766], [0.714, 2.523, 8.077], [4.682, 3.587, 5.452], [3.867, 2.398, 7.795], [6.76, 7.907, 12.433], [2.334, 1.445, 12.45], [0.279, 1.008, 5.969], [8.938, 2.357, 9.28], [8.3, 8.444, 9.56], [3.622, 2.554, 6.176], [1.322, 7.303, 10.583], [3.419, 3.704, 11.596], [6.127, 7.069, 11.192], [6.201, 0.14, 6.501], [4.479, 6.776, 9.168], [1.301, 7.031, 12.202], [0.442, 1.353, 10.567], [4.22, 1.172, 8.821], [3.203, 1.433, 10.049], [7.399, 4.626, 5.564], [4.439, 8.884, 5.627], [8.222, 4.952, 8.012], [5.248, 6.187, 5.53], [5.682, 1.067, 9.624], [1.017, 6.368, 8.006], [5.783, 4.693, 5.948], [9.318, 7.638, 8.634], [0.127, 5.909, 12.452], [10.482, 4.562, 11.564], [2.449, 7.782, 15.09], [3.487, 2.098, 11.52], [6.489, 8.62, 15.656], [8.778, 4.847, 6.465], [4.938, 1.643, 12.048], [7.301, 9.563, 7.004], [8.658, 9.953, 6.225], [0.015, 0.657, 13.12], [2.698, 6.39, 12.684], [10.303, 7.266, 7.39], [7.519, 2.038, 11.461], [10.142, 0.188, 8.321], [4.367, 7.405, 7.695], [8.114, 3.114, 10.44], [7.586, 9.566, 8.607], [0.325, 8.695, 6.736], [10.347, 1.604, 9.088], [0.586, 2.57, 6.461], [8.948, 4.286, 11.164], [6.732, 8.081, 6.602], [6.682, 10.287, 11.936], [4.811, 7.779, 10.433], [8.7, 9.495, 22.533], [5.2, 6.772, 22.732], [1.701, 8.247, 24.118], [3.397, 8.14, 20.653], [3.442, 1.851, 24.542], [10.447, 0.41, 23.012], [5.193, 4.243, 22.536], [10.447, 5.659, 23.019], [1.274, 2.915, 18.395], [5.202, 8.246, 24.123], [1.77, 5.416, 18.895], [4.674, 6.222, 14.923], [6.948, 0.408, 23.019], [8.793, 0.215, 19.031], [6.946, 1.848, 24.547], [7.015, 2.8, 20.805], [10.45, 9.542, 24.485], [1.698, 6.772, 22.73], [9.627, 3.928, 16.451], [8.692, 4.012, 20.475], [1.697, 1.523, 22.726], [6.249, 3.238, 18.523], [8.694, 2.995, 24.123], [10.405, 1.486, 19.274], [3.369, 0.133, 20.869], [5.22, 8.036, 18.893], [7.037, 1.405, 19.185], [3.204, 10.192, 17.077], [1.694, 2.994, 24.119], [6.953, 9.542, 24.495], [6.92, 8.165, 20.719], [0.197, 6.431, 17.177], [3.45, 7.102, 24.542], [3.966, 2.421, 16.869], [3.531, 2.888, 19.916], [5.309, 3.969, 20.313], [1.702, 9.393, 20.442], [3.521, 6.735, 19.232], [10.446, 1.848, 24.543], [3.448, 5.659, 23.017], [8.699, 6.773, 22.731], [3.354, 1.282, 18.448], [1.794, 3.997, 20.337], [8.697, 1.525, 22.73], [10.374, 6.77, 19.164], [8.588, 5.299, 18.86], [3.452, 9.545, 24.494], [10.451, 7.1, 24.546], [10.494, 2.889, 20.693], [8.683, 9.249, 20.441], [5.205, 9.493, 22.537], [5.198, 1.521, 22.733], [6.982, 5.405, 20.849], [8.701, 8.246, 24.12], [6.947, 5.658, 23.02], [10.406, 5.422, 20.788], [1.616, 8.102, 18.745], [3.447, 0.409, 23.016], [6.938, 4.291, 24.497], [1.704, 9.494, 22.532], [8.777, 9.06, 13.507], [5.194, 2.996, 24.122], [6.942, 0.135, 20.851], [10.49, 0.205, 20.918], [5.135, 9.412, 20.418], [8.688, 4.245, 22.539], [6.952, 7.098, 24.548], [1.694, 4.243, 22.536], [6.865, 6.782, 19.235], [10.44, 4.29, 24.493], [3.443, 4.294, 24.494], [6.5, 3.375, 15.827], [10.47, 8.194, 20.654], [6.368, 6.865, 15.55], [6.871, 6.097, 17.064], [8.742, 2.711, 18.735], [10.406, 9.566, 13.823], [0.88, 8.443, 12.923], [5.39, 0.95, 14.976], [5.65, 5.722, 11.975], [4.308, 3.444, 14.26], [3.379, 7.018, 17.183], [8.034, 0.445, 14.947], [6.889, 0.604, 17.241], [1.983, 8.772, 16.779], [4.106, 5.014, 12.922], [5.109, 0.552, 19.092], [3.396, 5.323, 20.886], [2.347, 5.095, 15.624], [0.441, 3.245, 12.396], [7.827, 4.087, 17.261], [6.726, 10.469, 15.709], [1.543, 0.321, 18.89], [5.148, 5.528, 19.06], [0.915, 4.622, 16.995], [5.03, 2.573, 15.512], [8.652, 7.85, 18.89], [7.399, 6.289, 14.522]]}, "structure_after_r2SCAN": {"cell_angstrom": [10.5, 10.5, 30.0], "elements": "O Si O O Si O O O Si O O O Si Si O O Si O O Si Si Si O O O O O O O Si Si O O Si O Si Si O Si O O O O O O O Si O O Si O Si O Si O Si O O O Si O O O Si O O Si Si O O O O O O Hf O O Hf O Hf O Hf O O Hf O O O O O O Hf O O Hf Hf O O Hf O Hf O O O O O O Hf Hf Hf O Hf O Hf Hf O Hf O O O O Hf O O O Hf Hf O O Hf O O O Hf O O Hf O O O Hf O O O O V O O V O O O O O O O Zr Zr O O O O Zr V O O Zr V O O", "tags": "11101001111001111000000001101101110011010000100011111010011010010000101122212222121121212211212111112211211111222112112211221221122212111222122111111111111111111111111111", "positions_angstrom": [[8.761, 9.231, 10.938], [7.695, 9.232, 12.203], [5.8, 5.953, 9.37], [5.727, 4.44, 7.54], [3.026, 6.79, 15.602], [9.86, 3.636, 6.141], [4.069, 10.345, 7.879], [7.429, 7.27, 10.213], [0.784, 1.763, 12.103], [6.792, 3.771, 9.806], [0.186, 9.704, 15.384], [3.89, 1.062, 5.537], [5.192, 7.603, 6.325], [6.179, 1.203, 11.174], [0.846, 4.809, 10.192], [3.157, 5.898, 9.413], [1.559, 6.106, 9.519], [2.062, 2.992, 5.889], [9.553, 6.292, 6.299], [6.739, 4.906, 8.698], [4.602, 10.347, 6.334], [10.162, 10.208, 6.766], [0.714, 2.523, 8.077], [4.682, 3.587, 5.452], [3.867, 2.398, 7.795], [6.702, 7.991, 12.447], [2.337, 1.538, 12.433], [0.279, 1.008, 5.969], [8.932, 2.359, 9.26], [8.305, 8.457, 9.573], [3.622, 2.554, 6.176], [1.271, 7.353, 10.539], [3.375, 3.812, 11.543], [6.112, 7.126, 11.213], [6.201, 0.14, 6.501], [4.479, 6.776, 9.168], [1.205, 7.116, 12.162], [0.448, 1.394, 10.564], [4.22, 1.172, 8.821], [3.21, 1.466, 10.046], [7.399, 4.626, 5.564], [4.439, 8.884, 5.627], [8.222, 4.952, 8.012], [5.248, 6.187, 5.53], [5.684, 1.103, 9.599], [1.017, 6.368, 8.006], [5.783, 4.693, 5.948], [9.318, 7.638, 8.634], [0.057, 5.975, 12.418], [10.454, 4.613, 11.548], [2.349, 8.131, 15.022], [3.477, 2.205, 11.491], [6.241, 8.93, 15.638], [8.778, 4.847, 6.465], [4.949, 1.808, 12.01], [7.301, 9.563, 7.004], [8.658, 9.953, 6.225], [-0.019, 0.76, 13.1], [2.61, 6.522, 12.665], [10.303, 7.266, 7.39], [7.54, 2.046, 11.445], [10.142, 0.188, 8.321], [4.367, 7.405, 7.695], [8.114, 3.126, 10.42], [7.586, 9.566, 8.607], [0.325, 8.695, 6.736], [10.347, 1.604, 9.088], [0.586, 2.57, 6.461], [8.934, 4.318, 11.116], [6.732, 8.081, 6.602], [6.579, 10.329, 11.883], [4.804, 7.8, 10.415], [8.418, 9.925, 22.479], [4.918, 7.202, 22.678], [1.419, 8.676, 24.064], [3.123, 8.567, 20.627], [3.16, 2.28, 24.487], [10.165, 0.84, 22.957], [4.912, 4.672, 22.481], [10.165, 6.088, 22.964], [0.988, 3.329, 18.365], [4.921, 8.675, 24.068], [1.482, 5.814, 18.843], [4.503, 6.483, 14.896], [6.666, 0.838, 22.965], [8.519, 0.624, 18.983], [6.664, 2.278, 24.493], [6.742, 3.2, 20.757], [10.168, 9.971, 24.431], [1.416, 7.201, 22.676], [9.367, 4.34, 16.411], [8.415, 4.423, 20.434], [1.415, 1.952, 22.672], [5.986, 3.652, 18.482], [8.412, 3.424, 24.068], [10.126, 1.903, 19.231], [3.081, 0.584, 20.745], [4.942, 8.436, 18.863], [6.767, 1.802, 19.133], [2.946, 10.543, 17.105], [1.413, 3.424, 24.065], [6.672, 9.971, 24.441], [6.644, 8.576, 20.684], [-0.025, 6.852, 17.113], [3.168, 7.532, 24.487], [3.731, 2.76, 16.906], [3.258, 3.308, 19.886], [5.042, 4.372, 20.268], [1.418, 9.796, 20.392], [3.241, 7.132, 19.221], [10.165, 2.277, 24.489], [3.166, 6.088, 22.962], [8.417, 7.202, 22.677], [3.073, 1.638, 18.51], [1.502, 4.411, 20.296], [8.415, 1.955, 22.675], [10.089, 7.173, 19.103], [8.335, 5.707, 18.812], [3.17, 9.974, 24.439], [10.17, 7.529, 24.492], [10.209, 3.294, 20.66], [8.408, 9.664, 20.393], [4.924, 9.922, 22.482], [4.916, 1.951, 22.679], [6.72, 5.812, 20.8], [8.419, 8.675, 24.065], [6.666, 6.087, 22.966], [10.137, 5.834, 20.727], [1.387, 8.474, 18.712], [3.166, 0.838, 22.962], [6.656, 4.72, 24.442], [1.422, 9.923, 22.478], [8.66, 9.241, 13.526], [4.912, 3.426, 24.067], [6.673, 0.546, 20.799], [10.204, 0.612, 20.867], [4.871, 9.811, 20.37], [8.407, 4.674, 22.484], [6.67, 7.528, 24.493], [1.413, 4.673, 22.482], [6.589, 7.191, 19.214], [10.158, 4.72, 24.438], [3.161, 4.723, 24.439], [6.225, 3.679, 15.805], [10.197, 8.599, 20.578], [6.155, 7.177, 15.533], [6.59, 6.452, 17.062], [8.464, 3.124, 18.684], [10.311, 9.674, 13.775], [0.736, 8.519, 12.866], [5.08, 1.218, 14.993], [5.628, 5.773, 11.963], [4.009, 3.662, 14.265], [3.168, 7.33, 17.142], [7.724, 0.714, 14.799], [6.703, 0.996, 17.158], [1.819, 9.066, 16.746], [4.016, 5.146, 12.887], [4.877, 0.928, 19.02], [3.093, 5.747, 20.835], [2.116, 5.447, 15.574], [0.419, 3.311, 12.392], [7.571, 4.472, 17.224], [6.471, 10.77, 15.67], [1.236, 0.718, 18.846], [4.874, 5.935, 19.041], [0.666, 5.025, 16.94], [4.774, 2.839, 15.546], [8.365, 8.261, 18.844], [7.238, 6.572, 14.569]]}, "run_times": ["melt and quench of 2 cells with the learned potential PET-MAD, 64 runs (170 atoms): 2,926 to 6,431 s each on 4 vCPUs (AMD EPYC, Intel Xeon).", "r²SCAN relaxation, 128 runs (170 atoms): 110 to 1,240 s each on 16 vCPUs (AMD EPYC, Intel Xeon).", "HSE06 single point, 3 runs (170 atoms): 637 to 2,384 s each on 16 vCPUs (AMD EPYC, Intel Xeon)."]}